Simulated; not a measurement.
{"formula": "Rb2GeF6", "space_group": "P6_3mc", "property": "spontaneous polarisation and its reversal", "method": {"name": "r²SCAN, by the Berry phase along a path from a relaxed non-polar structure, at 0 K", "program": "The DFT code, with our own scripts for that structure, the path, the branch and the barrier", "known_error": "No measurement tests this route's polarisation, but those of 22 ferroelectric phases were typically 28% from the measured ones in our tests."}, "notes": ["The polarisation by this route is the change from the reference, a non-polar structure halfway to the reversed crystal, on the one branch that the Berry phase follows over 7 points of a path from there to the crystal, which are interpolated and not relaxed. It is the charge that this route carries, and one that moves other atoms, or turns whole molecules, can give another size or the opposite sign.", "The reference was relaxed with its symmetry held, and is given with its own axes, origin and order of sites.", "The shifts of the crystal's sites run from the reference to the crystal, and are measured from the mean of the F atoms.", "The reference is the top of the path. Another route could be easier.", "The ideal field comes from the path's steepest slope of the energy against the polarisation, with the whole crystal turning over at once. Real crystals switch at far lower fields, by moving the walls between domains, if they don't break down first.", "Of four far references that were found, DFT was given only the two that a learned potential, PET-OMat, chose after relaxing each itself. No value here is the potential's.", "References were sought only in the crystal's primitive cell. An antipolar order that needs a larger cell wasn't tried, and could lie far lower, even below the crystal.", "Beside a near reference, a far one is taken for the top of the polar well only where a firm path with a low barrier leads to it.", "The remaining notes are on the crystal's structure and ground state.", "The gap of a halide in r²SCAN is typically 25 to 35% too narrow, by our tests."], "caution": "Some of these results are doubtful; see the notes after them.", "structure": {"cell": {"a": 5.928, "c": 9.618}, "sites": [["Rb", "2a", 0, 0, 0], ["Rb", "2b", "1/3", "2/3", 0.2228], ["Ge", "2b", "1/3", "2/3", 0.8402], ["F", "6c", 0.1873, 0.8127, 0.7358], ["F", "6c", 0.4762, 0.5238, 0.9503]], "relaxed_in": "r²SCAN", "starting_structure": "a measured one from the Crystallography Open Database"}, "values": {"spontaneous_polarisation_μC_per_cm2": null, "switching_barrier_upper_bound_meV_per_atom": 597, "polar_well_depth_upper_bound_meV_per_atom": 46.7, "ideal_switching_field_upper_bound_MV_per_cm": 182, "polarisation_by_this_route_μC_per_cm2": 55.8, "its_components_along_the_axes_μC_per_cm2": {"c": 55.8}, "quanta_between_branches_μC_per_cm2": {"c": 52.6}, "shifts_along_the_polarisation_Å": {"Rb1": 0.31, "Rb2": 0.05, "Ge": 1.17, "F1": 0.17, "F2": -0.17}, "reference_band_gap_eV": 2.02, "reference_energy_above_the_crystal_meV_per_atom": 597, "reference_structure": {"space_group": "P6_3/mmc", "cell": {"a": 6.223, "c": 7.934}, "sites": [["Rb", "2a", 0, 0, 0], ["Rb", "2c", "1/3", "2/3", 0.25], ["Ge", "2d", "1/3", "2/3", 0.75], ["F", "6g", 0.5, 0, 0], ["F", "6h", 0.8238, 0.6476, 0.25]]}}, "ground_state": {"method": "r²SCAN", "program": "dft", "energy_above_hull_meV_per_atom": 0, "magnetic_order": "none"}, "notes_on_the_results": {"notes": ["The polarisation is given as this route's and not as the crystal's, since a path with a barrier of over 300 meV per atom doesn't show that a field could reverse the crystal.", "The path has a gap at every point that was calculated.", "The search went on to far references, which take a large shear, or a shift of over 1.2 Å for some atom or 0.56 Å as a root mean square. Their paths' values are printed only for comparison, since a real crystal may well not switch by so long a route.", "A far one, in space group P-31c, lies 46.7 meV per atom above the crystal, which is lower than any near one, and so sets the depth of the polar well. Its unrelaxed path's barrier is 46.7 meV per atom, and it carries 23.2 μC/cm².", "A far one, in space group C2/c, lies 27.8 meV per atom above the crystal. Its unrelaxed path's barrier is 889 meV per atom, and it carries 3.1 μC/cm²."]}, "run_times": {"this_property": ["r²SCAN relaxation, 3 runs (18 atoms, 48 k-points): from 15 s (2 steps) to 24 s (8 steps) on 4 vCPUs (Intel Xeon), summing to 57 s.", "r²SCAN relaxation, 3 runs (18 atoms): from 4 s (30 k-points, 2 steps) to 10 s (32 k-points, 14 steps) on 16 vCPUs, summing to 20 s.", "r²SCAN single point, 2 runs (18 atoms): 20 s (180 k-points) and 25 s (150 k-points) on 4 vCPUs (Intel Xeon).", "r²SCAN single point (18 atoms, 120 k-points): 8 s on 16 vCPUs (Intel Xeon).", "r²SCAN single point with band energies, 3 runs (18 atoms): from 6 s (48 k-points, bands at 50 k-points) to 15 s (48 k-points, bands at 52 k-points) on 16 vCPUs (Intel Xeon), summing to 29 s.", "r²SCAN single point with band energies, 3 runs (18 atoms): from 11 s (48 k-points, bands at 3 k-points) to 16 s (30 k-points, bands at 6 k-points) on 4 vCPUs (Intel Xeon), summing to 40 s.", "r²SCAN single point with Berry-phase polarisation, 28 runs (18 atoms): from 11 s to 46 s (both of those: 75 k-points) on 4 vCPUs (Intel Xeon), summing to 12 min.", "The learned potential PET-OMat, screening of polarisation-switching paths (18 atoms, 4 paths): 46 s on 4 vCPUs (Intel Xeon).", "Together these used 77 vCPU-minutes."]}}